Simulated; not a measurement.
{"material": "amorphous SiO₂/largely crystalline HfO₂ with an oxide layer of 50% Nb and 50% Sc", "family": "dipole layers between amorphous silica and largely crystalline hafnia", "design": {"dopant": "Sc", "codopant": "Nb", "share": 50}, "added_cations_1e14_per_cm2": {"Nb": 3.63, "Sc": 3.63}, "method": "Learned potentials made this structure. NEP89 quenched the two films, and PET-MAD relaxed them, and then, with every mass set to 25 u, melted the middle of the stack at 5000 K, held it at 3200 K for 4.5 ps, cooled it to 1400 K in 9 ps and then to 100 K, and relaxed it. r²SCAN at 500 eV (PAW, Γ point, dipole correction) then relaxed it for up to 12 steps, towards 0.12 eV/Å. Atoms tagged 0 stayed where the potentials put them, and those tagged 2 moved as one body. The undoped stacks' and crystalline oxides' values were calculated beforehand in the DFT code, with the same PAW files. A threshold shift is the vacuum step of a blank, which is the same stack with a layer of HfO₂, less this stack's.", "check_against_measurements": "This method missed its check: for six elements, differences between mean shifts were 0.32 V off, where 0.25 was allowed and predicting no change gives 0.44. That supports a large change's direction, and not its size. The other quantities are unchecked. No measured shift was compared for Nb. Measured with Sc alone, in other stacks: −0.05 V for a whole film of its oxide, with fixed charge taken out (Adachi et al., ECS Transactions 11(4), 157, 2007).", "limits": "There is no silicon channel, gate metal or fixed charge, and the layer was put at the interface by hand. The potentials have no explicit long-range electrostatics. PET-MAD's energies favour large dipoles more than r²SCAN's do, so it probably exaggerates differences between layers. The slab's free faces can set its gap. The melt's height is fixed by an assumed volume for each oxide, which the added thickness mostly repeats.", "note": "This is one small glass. Its step scatters from glass to glass by 0.6 to 1.2 V, depending on the layer, so only the mean of many is a prediction. A state's shares are as the DFT code divides it among the atoms, and another division would give other shares.", "zero_of_the_shifts": "The blank only adds HfO₂ to HfO₂, which should shift nothing, yet its vacuum step lies 0.26 ± 0.05 V from that of the stack with no layer, for an unknown cause. So the zero of these shifts is unsure by about that much, and those from the blank were mostly more negative than the measured ones. This layer's mean shift is negative from the blank and positive from the stack with no layer, so the calculation doesn't show which way it moves a threshold.", "threshold_shift_of_all_cells_V": {"mean": -0.1, "standard_error": 0.065, "cells": 128, "mean_from_the_stack_with_no_layer": 0.164}, "r2SCAN": {"vacuum_step_hafnia_less_silica_eV": -0.075, "slab_gap_eV": 3.028, "highest_filled_state_shares": {"Si": 0.0, "O": 0.96, "Hf": 0.04, "Sc": 0.0, "Nb": 0.0}, "lowest_empty_state_shares": {"Si": 0.03, "O": 0.32, "Hf": 0.0, "Sc": 0.0, "Nb": 0.64}, "threshold_shift_V": -0.776, "largest_force_left_eV_per_angstrom": 0.169, "dopants": {"Nb": {"effective_coordination_number": 4.24, "oxygen_bond_angstrom": 1.876, "share_of_its_oxygens_on_Si": 0.29, "share_of_its_oxygens_on_Hf": 0.41}, "Sc": {"effective_coordination_number": 4.11, "oxygen_bond_angstrom": 2.015, "share_of_its_oxygens_on_Si": 0.5, "share_of_its_oxygens_on_Hf": 0.38}}, "Si_O_Si_bridges": 41, "oxygens_on_one_Si": 14, "O_O_bonds": 0}, "structure_from_the_learned_potentials": {"cell_angstrom": [10.5, 10.5, 29.0], "elements": "Si O Si O O O O O O Si O O O O Si Si O Si O Si O O O O Si O Si Si O O Si O O Si Si Si O O O Si O Si O O O Si Si Si Si O O O O O O O O O O O Si Si O O Si O O Si O O O O O O O Hf Hf O O Hf O O O Hf O O Hf O Hf O O Hf O Hf O O Hf Hf O O Hf O O Hf O O O O Hf Hf Hf O O O O O Hf O Hf O O O O O O O O Hf Hf O O O Hf Hf Hf O O O O O O Hf Hf O O O O O O O O Sc O O O Nb Nb O Sc Sc O Sc Nb O O O Nb O", "tags": "000101000011010100011110011110011111011001010010000110010001110111100011112121111121212121212111112212112121222211122122222112111221221212221222111111111111111111111111", "positions_angstrom": [[9.522, 5.212, 6.235], [1.116, 10.161, 7.445], [8.882, 2.516, 6.228], [2.309, 6.764, 11.885], [2.77, 6.05, 5.402], [8.363, 2.685, 12.498], [8.828, 3.955, 5.451], [6.67, 3.954, 8.801], [2.35, 8.626, 5.52], [1.227, 9.735, 5.855], [2.53, 2.214, 17.92], [8.16, 8.395, 13.223], [7.623, 1.512, 5.961], [4.717, 8.288, 9.917], [9.323, 7.994, 6.174], [3.348, 4.413, 8.992], [2.025, 3.406, 5.14], [4.542, 7.228, 8.685], [2.175, 1.933, 7.19], [3.126, 0.296, 10.769], [8.699, 1.329, 10.261], [0.788, 1.772, 9.359], [2.537, 1.708, 11.329], [5.944, 7.46, 7.866], [6.15, 8.318, 6.486], [4.716, 0.175, 11.058], [7.924, 8.536, 14.832], [10.104, 8.045, 9.249], [2.891, 0.262, 9.18], [8.635, 5.38, 7.602], [1.447, 2.0, 5.733], [7.056, 9.69, 10.336], [6.271, 2.26, 10.667], [5.394, 9.438, 13.818], [9.04, 2.721, 11.024], [1.44, 2.662, 10.572], [1.71, 0.561, 5.012], [4.247, 3.106, 9.229], [5.614, 8.69, 12.374], [3.375, 7.465, 5.97], [9.518, 6.581, 5.392], [1.792, 2.051, 16.495], [7.717, 8.217, 6.067], [4.167, 5.783, 9.356], [3.365, 7.484, 7.596], [2.111, 4.739, 6.116], [1.643, 8.11, 11.302], [8.258, 4.146, 8.577], [6.875, 0.624, 7.127], [3.033, 4.495, 7.411], [9.944, 7.774, 7.68], [0.612, 0.98, 13.6], [0.118, 2.836, 11.489], [5.924, 9.937, 6.579], [8.842, 2.826, 7.826], [9.665, 9.533, 9.726], [4.935, 7.755, 5.515], [0.576, 4.932, 6.614], [10.242, 9.147, 5.486], [1.146, 7.875, 9.761], [8.332, 10.421, 9.585], [5.79, 2.683, 9.224], [5.98, 1.523, 8.119], [9.134, 7.088, 10.173], [5.568, 9.286, 10.87], [8.862, 4.038, 10.082], [3.888, 9.697, 14.227], [1.67, 0.915, 8.343], [10.326, 1.927, 5.856], [8.086, 10.448, 7.972], [2.067, 4.059, 9.989], [2.444, 9.505, 11.482], [7.421, 1.861, 17.646], [1.478, 1.166, 20.343], [1.442, 4.761, 23.983], [10.208, 2.03, 19.889], [8.447, 6.206, 22.453], [2.84, 2.167, 15.225], [10.13, 1.417, 17.972], [10.202, 5.336, 19.823], [0.501, 3.014, 16.119], [8.415, 6.126, 20.37], [6.69, 2.37, 21.977], [9.125, 3.046, 17.028], [1.435, 2.317, 23.92], [6.678, 4.453, 17.834], [3.19, 3.613, 23.559], [5.558, 2.27, 15.879], [6.692, 3.62, 23.564], [5.975, 10.302, 17.11], [4.945, 10.011, 23.98], [1.508, 7.638, 18.642], [10.188, 7.613, 21.962], [2.784, 2.705, 19.855], [8.462, 1.035, 20.3], [0.499, 8.353, 16.755], [7.051, 5.821, 16.45], [7.074, 0.893, 15.75], [6.695, 10.34, 22.166], [8.448, 10.018, 23.978], [6.971, 0.36, 19.074], [3.195, 5.084, 22.168], [3.558, 5.266, 14.211], [5.31, 8.482, 17.544], [10.191, 10.339, 22.156], [5.313, 1.523, 19.39], [3.19, 2.363, 21.972], [6.212, 4.799, 14.903], [4.945, 0.954, 22.458], [10.195, 8.867, 23.546], [1.442, 0.951, 22.445], [10.183, 2.367, 21.966], [6.246, 8.558, 14.965], [1.131, 3.728, 19.998], [8.552, 9.766, 18.156], [8.443, 2.325, 23.929], [4.945, 6.202, 22.456], [5.053, 6.634, 16.677], [3.196, 8.865, 23.55], [6.705, 7.618, 21.971], [3.198, 7.611, 21.967], [3.197, 10.336, 22.159], [4.939, 4.763, 23.988], [1.394, 6.428, 20.268], [6.032, 9.082, 19.45], [1.444, 7.57, 23.915], [4.169, 3.998, 19.22], [5.433, 2.927, 17.875], [3.897, 5.718, 18.075], [8.454, 7.574, 23.928], [6.694, 5.091, 22.174], [1.13, 4.044, 13.446], [8.442, 0.958, 22.451], [1.444, 6.197, 22.449], [6.775, 7.213, 19.892], [4.938, 2.32, 23.933], [8.506, 9.893, 15.452], [4.95, 7.571, 23.926], [8.444, 4.768, 23.984], [10.193, 5.084, 22.164], [5.088, 6.331, 19.942], [6.7, 8.868, 23.556], [10.19, 3.614, 23.555], [1.446, 10.011, 23.97], [6.297, 0.352, 13.818], [10.167, 6.562, 18.32], [4.871, 2.896, 13.239], [8.954, 4.923, 16.39], [9.326, 3.676, 19.007], [3.507, 8.018, 18.314], [1.327, 0.443, 16.308], [6.404, 1.989, 12.522], [0.298, 8.319, 12.212], [1.024, 6.635, 14.688], [4.138, 4.156, 16.741], [4.656, 3.794, 14.853], [9.224, 7.315, 12.091], [7.029, 7.349, 17.895], [10.351, 6.454, 16.3], [10.203, 2.587, 13.843], [0.669, 9.479, 19.039], [2.227, 0.382, 14.443], [10.274, 9.949, 17.528], [8.456, 7.205, 15.554], [9.534, 5.768, 12.783], [8.538, 2.196, 15.249], [1.91, 5.656, 13.472], [2.041, 5.982, 17.521]]}, "structure_after_r2SCAN": {"cell_angstrom": [10.5, 10.5, 29.0], "elements": "Si O Si O O O O O O Si O O O O Si Si O Si O Si O O O O Si O Si Si O O Si O O Si Si Si O O O Si O Si O O O Si Si Si Si O O O O O O O O O O O Si Si O O Si O O Si O O O O O O O Hf Hf O O Hf O O O Hf O O Hf O Hf O O Hf O Hf O O Hf Hf O O Hf O O Hf O O O O Hf Hf Hf O O O O O Hf O Hf O O O O O O O O Hf Hf O O O Hf Hf Hf O O O O O O Hf Hf O O O O O O O O Sc O O O Nb Nb O Sc Sc O Sc Nb O O O Nb O", "tags": "000101000011010100011110011110011111011001010010000110010001110111100011112121111121212121212111112212112121222211122122222112111221221212221222111111111111111111111111", "positions_angstrom": [[9.522, 5.212, 6.235], [1.116, 10.161, 7.445], [8.882, 2.516, 6.228], [2.607, 6.883, 11.946], [2.77, 6.05, 5.402], [8.41, 2.698, 12.51], [8.828, 3.955, 5.451], [6.67, 3.954, 8.801], [2.35, 8.626, 5.52], [1.227, 9.735, 5.855], [3.061, 2.498, 18.148], [8.245, 8.383, 13.169], [7.623, 1.512, 5.961], [4.726, 8.271, 9.945], [9.323, 7.994, 6.174], [3.36, 4.413, 8.988], [2.025, 3.406, 5.14], [4.542, 7.228, 8.685], [2.175, 1.933, 7.19], [3.064, 0.289, 10.776], [8.736, 1.294, 10.28], [0.795, 1.791, 9.352], [2.541, 1.736, 11.316], [5.944, 7.46, 7.866], [6.15, 8.318, 6.486], [4.646, 0.173, 11.042], [8.046, 8.74, 14.753], [10.093, 7.974, 9.278], [2.876, 0.254, 9.177], [8.635, 5.38, 7.602], [1.447, 2.0, 5.733], [7.015, 9.71, 10.291], [6.276, 2.246, 10.676], [5.522, 9.675, 13.867], [9.058, 2.701, 11.029], [1.452, 2.69, 10.56], [1.71, 0.561, 5.012], [4.255, 3.107, 9.225], [5.672, 8.86, 12.432], [3.375, 7.465, 5.97], [9.518, 6.581, 5.392], [2.232, 2.458, 16.762], [7.717, 8.217, 6.067], [4.186, 5.779, 9.342], [3.365, 7.484, 7.596], [2.111, 4.739, 6.116], [1.674, 8.042, 11.318], [8.258, 4.146, 8.577], [6.875, 0.624, 7.127], [3.033, 4.495, 7.411], [9.944, 7.774, 7.68], [0.887, 1.368, 13.798], [0.14, 2.866, 11.489], [5.924, 9.937, 6.579], [8.842, 2.826, 7.826], [9.636, 9.462, 9.752], [4.935, 7.755, 5.515], [0.576, 4.932, 6.614], [10.242, 9.147, 5.486], [1.143, 7.788, 9.784], [8.332, 10.396, 9.592], [5.797, 2.675, 9.237], [5.98, 1.523, 8.119], [9.143, 6.982, 10.172], [5.55, 9.322, 10.89], [8.869, 4.01, 10.076], [4.008, 9.989, 14.232], [1.67, 0.915, 8.343], [10.326, 1.927, 5.856], [8.086, 10.448, 7.972], [2.066, 4.082, 9.963], [2.284, 9.542, 11.455], [7.855, 2.125, 17.741], [1.899, 1.529, 20.572], [1.882, 5.119, 24.222], [10.631, 2.397, 20.123], [8.887, 6.564, 22.692], [3.216, 2.578, 15.437], [10.589, 1.766, 18.221], [10.65, 5.689, 20.013], [0.978, 3.473, 16.526], [8.882, 6.466, 20.598], [7.13, 2.728, 22.216], [9.563, 3.396, 17.225], [1.875, 2.676, 24.16], [7.114, 4.66, 17.972], [3.63, 3.971, 23.799], [5.944, 2.534, 15.99], [7.132, 3.978, 23.803], [6.426, 10.547, 17.195], [5.385, 10.37, 24.219], [1.988, 7.927, 18.832], [10.628, 7.971, 22.201], [3.209, 3.047, 20.105], [8.916, 1.333, 20.506], [1.005, 8.704, 16.911], [7.39, 6.069, 16.622], [7.48, 1.173, 15.848], [7.135, 10.698, 22.406], [8.888, 10.376, 24.217], [7.512, 0.673, 19.205], [3.635, 5.442, 22.407], [3.726, 5.447, 14.447], [5.775, 8.776, 17.787], [10.631, 10.697, 22.395], [5.85, 1.76, 19.531], [3.63, 2.721, 22.211], [6.502, 5.113, 15.046], [5.385, 1.313, 22.697], [10.635, 9.225, 23.785], [1.882, 1.31, 22.684], [10.623, 2.725, 22.205], [6.387, 8.758, 14.952], [1.579, 4.088, 20.2], [9.046, 10.133, 18.074], [8.883, 2.683, 24.168], [5.385, 6.56, 22.695], [5.478, 6.946, 16.899], [3.636, 9.223, 23.789], [7.145, 7.976, 22.21], [3.638, 7.97, 22.206], [3.637, 10.694, 22.398], [5.379, 5.122, 24.227], [1.8, 6.807, 20.495], [6.596, 9.397, 19.619], [1.884, 7.928, 24.154], [4.676, 4.238, 19.451], [5.846, 3.153, 18.036], [4.412, 5.987, 18.351], [8.894, 7.932, 24.167], [7.134, 5.449, 22.413], [1.285, 4.311, 13.367], [8.882, 1.317, 22.69], [1.884, 6.556, 22.688], [7.244, 7.523, 20.129], [5.378, 2.678, 24.172], [8.654, 10.148, 15.187], [5.39, 7.929, 24.165], [8.884, 5.126, 24.224], [10.633, 5.443, 22.403], [5.551, 6.649, 20.149], [7.14, 9.226, 23.795], [10.63, 3.972, 23.795], [1.886, 10.37, 24.21], [6.413, 0.58, 13.888], [10.63, 6.872, 18.47], [5.091, 3.216, 13.38], [9.328, 5.27, 16.557], [9.748, 4.021, 19.212], [3.974, 8.364, 18.545], [1.743, 0.857, 16.507], [6.436, 2.136, 12.573], [0.346, 7.938, 12.258], [1.149, 6.773, 14.786], [4.576, 4.454, 16.955], [4.973, 4.065, 15.055], [9.166, 7.123, 12.117], [7.48, 7.564, 18.119], [10.535, 6.93, 16.441], [10.312, 2.888, 13.801], [1.149, 9.792, 19.262], [2.535, 0.838, 14.605], [10.846, 10.318, 17.733], [8.66, 7.532, 15.633], [9.238, 5.572, 12.855], [8.989, 2.508, 15.42], [2.152, 5.866, 13.595], [2.575, 6.237, 17.876]]}, "run_times": ["melt and quench of 2 cells with the learned potential PET-MAD, 64 runs (168 atoms): 2,104 to 5,550 s each on 4 vCPUs (AMD EPYC, Intel Xeon).", "r²SCAN relaxation, 128 runs (168 atoms): 101 to 1,248 s each on 16 vCPUs (AMD EPYC, Intel Xeon).", "HSE06 single point, 4 runs (168 atoms): 422 to 907 s each on 16 vCPUs (AMD EPYC, Intel Xeon)."]}